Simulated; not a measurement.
{"formula": "Sm3OsO7", "space_group": "Cmcm", "property": "magnetic ground state among collinear orders", "method": {"name": "r²SCAN", "program": "our DFT code", "known_error": "On insulators without a U in our tests, it told rightly whether a magnet has a net moment or is an antiferromagnet in 124 of 135, missed measured ordered moments by 0.4 μB on average, and gave an order to 9 of 22 that really have none. Its competing phases and elements may have used one too. Put on one zero, their energies agreed within 0.13 meV per atom in nine of ten, but about one magnetic run in fifty ended in another state."}, "notes": ["The moments are spins alone, and a site's is that within a sphere whose radius is about 0.4 of its atom's shortest bond. That holds only a third to three quarters of a 4d or 5d ion's spin.", "A label such as O3 counts that element's sites, in the structure's order.", "The values with spin–orbit coupling rest on a further run, with no atom moved and the spins started along c. All the others leave it out. That run, and the one without it on the same k-points, are VASP's in r²SCAN, since our DFT code can't add it with our PAW files that hold 4f electrons in the core. VASP's hold them there too.", "Sm is calculated as trivalent, with its 4f electrons held in the core, so their moment and levels are left out. Its PAW file is pslibrary's, regenerated with an added f projector that was set by agreement with VASP.", "Sm's empty 4f level may really lie below the conduction band, and narrow the gap.", "With spin–orbit coupling a gap in r²SCAN is usually too narrow, so it needn't be nearer the real one than the gap without.", "The ground state's values with spin–orbit coupling are our DFT code's without it, plus the changes that VASP finds in r²SCAN, since our DFT code can't add it with our PAW files that hold 4f electrons in the core.", "The magnetic orders were compared without spin–orbit coupling, which is strong on Os, and can change which is lowest."], "caution": "Some of these results are doubtful; see the notes after them.", "structure": {"cell": {"a": 10.755, "b": 7.398, "c": 7.473}, "sites": [["Sm", "4a", 0, 0, 0], ["Sm", "8g", 0.2252, 0.3, 0.25], ["Os", "4b", 0, 0.5, 0], ["O", "4c", 0, 0.424, 0.25], ["O", "8g", 0.1321, 0.0251, 0.25], ["O", "16h", 0.126, 0.3114, 0.5367]], "relaxed_in": "r²SCAN", "starting_structure": "a measured one from the Crystallography Open Database"}, "values": {"magnetic_order_without_4f_moments": "antiferromagnetic", "kind_of_order_is_decided_in_this_method": true, "net_moment_without_4f_moments_μB_per_formula_unit": 0.0, "site_moments_without_4f_moments_μB": {"Os": [1.31, -1.31], "O3": [0.12, -0.12]}, "with_spin_orbit": {"sizes_of_spin_moments_without_4f_moments_μB": {"Os": 1.27}}, "without_it_on_the_same_k_points": {"sizes_of_spin_moments_without_4f_moments_μB": {"Os": 1.31}}, "list_of_orders": [{"order": "the ground state's order (spins opposed in all of the Os–Os pairs at 3.74 Å and half at 6.53 Å)", "energy_meV_per_magnetic_atom": -52}, {"order": "spins opposed in all of the Os–Os pairs at 3.74 Å and all at 6.53 Å", "energy_meV_per_magnetic_atom": -50}, {"order": "spins opposed in all of the Os–Os pairs at 3.74 Å and none at 6.53 Å", "energy_meV_per_magnetic_atom": -48}, {"order": "spins opposed in half of the Os–Os pairs at 3.74 Å and half at 6.53 Å", "energy_meV_per_magnetic_atom": -31}, {"order": "parallel spins", "energy_meV_per_magnetic_atom": 0}]}, "ground_state": {"method": "r²SCAN", "program": "our DFT code", "energy_above_hull_meV_per_atom": 5}, "notes_on_the_results": {"notes": ["By their coarse meshes of k-points, the list's energies can be several meV off.", "The crystal lies 5 meV per atom above another structure of this formula, in space group Pna2_1.", "Spins are opposed in all of the Os–Os pairs at 3.74 Å. The spins form alternating (112) layers, 3.2 Å apart. The pairs that O bridges at over 140° are Os–O–Os at 3.74 Å (146°), all opposed.", "This is the lowest state found from ten collinear starts. The list's distances and energies, per Os, are from rougher runs with fewer k-points, on the structure relaxed from parallel spins. With the two compared states relaxed and with the full k-points, this state lies 65 meV per Os below parallel spins. The list leaves out further states, from −29 up.", "The ground state's band edges weren't searched for again with spin–orbit coupling, so its gap with that may be too wide.", "Without a U, the gap in r²SCAN of a compound with moments on an open d shell can be several times too narrow."]}}